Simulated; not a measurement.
{"conductor": "NiAl (CsCl type)", "boundary": "Σ9 (221)[1-10] symmetric tilt boundary", "disorientation_deg": 38.9, "series": ["The resistance of grain boundaries in NiAl (CsCl type): symmetric tilt about [1-10]", "The resistance of grain boundaries in NiAl (CsCl type): the misorientation of the (114) twin, on other planes through [1-10]", "The resistance of the Σ9 (221)[1-10] symmetric tilt boundary in cubic conductors"], "method": "Landauer transmission at zero bias between two semi-infinite perfect crystals, from plane-wave PAW DFT in our DFT code, in r²SCAN, PBEsol and LAK (the meta-GGA of Lebeda, Aschebrock and Kümmel), all on one structure. The junction's potential comes from a slab of 102 atoms, with about 15 Å or more of each crystal, k-points that span 38 Å or more, a Gaussian smearing of 0.1 eV and no search for lower electronic states. The program then solved that slab again with Fermi–Dirac occupations at 300 K, on k-points that it chose for an error of 1% in the resistance (472 inequivalent ones in r²SCAN, where the table of runs counts the first run's). Each crystal's potential comes from a bulk run of its own. The plane waves fade out smoothly around 480 eV in r²SCAN, 360 eV in PBEsol and 570 eV in LAK. The conductance per area, G, is averaged over the electrons' energies at 300 K, with the atoms at rest, and is summed over 338 inequivalent k-points in r²SCAN, which the program refined. With G₁ and G₂ the perfect crystals' ballistic conductances, the specific resistance is 1/G − (1/G₁ + 1/G₂)/2, a formula that takes the arriving electrons' directions to be randomised. 1 fΩ m² is 10⁻¹⁵ Ω m².", "structure_found_by": "The clean boundary is flat, ordered and at 0 K. 5,180 trials on interatomic potentials, ranked by the learned potential PET-MAD, proposed its forms, at the crystal's own composition. r²SCAN relaxed the best in a periodic bicrystal, whose boundaries are about 14 Å apart, and this is the lowest that ended soundly, or the simplest that ties with it. It was then set between two perfect crystals at r²SCAN's lattice, which were held at the offset of that bicrystal's grains, and r²SCAN relaxed the 20 Å between them again, in a slab with about 7 Å or more of each.", "tests": "On 15 ordered grain boundaries in 11 conductors, 25 Å of each crystal in the slab changed the resistance by at most 0.5%. Relaxing a region about 10 Å thicker around each of those boundaries changed its resistance by at most 2%. As a second code, SIESTA with TBtrans repeated 200 of our smaller ordered boundaries in PBEsol, on the same structures and by the same formula. Of those, 95 had a guest, and 183 were drawn at random. It gave no result on 2 more. Our DFT code's whole resistance differed from SIESTA's by a median 1.3%, and by at most 20%.", "lab_check": "We found no usable measurement of the resistance of a boundary or fault in such a compound. On elemental metals' clean boundaries this method missed its lab check, as in earlier studies, since real polycrystals resisted up to several times as much.", "doubts": ["Some of these results are doubtful; see the notes after them."], "results": {"r²SCAN": {"specific_resistance_fOhm_m2": 1.11, "conductance_per_fOhm_m2": 0.486, "perfect_crystal's_ballistic_conductance_per_fOhm_m2": 1.06, "percent_of_channels_reflected": 54.2, "program's_estimate_of_the_k_sum's_error_in_the_conductance_percent": 0.8}, "PBEsol": {"specific_resistance_fOhm_m2": 1.06, "conductance_per_fOhm_m2": 0.4998, "perfect_crystal's_ballistic_conductance_per_fOhm_m2": 1.06, "percent_of_channels_reflected": 53.0, "program's_estimate_of_the_k_sum's_error_in_the_conductance_percent": 0.8}, "LAK": {"specific_resistance_fOhm_m2": 1.18, "conductance_per_fOhm_m2": 0.471, "perfect_crystal's_ballistic_conductance_per_fOhm_m2": 1.06, "percent_of_channels_reflected": 55.5, "program's_estimate_of_the_k_sum's_error_in_the_conductance_percent": 0.8}}, "range_across_methods_as_percent_of_their_mean": 10.6, "resistivity_that_one_such_boundary_across_a_line_every_10_nm_would_add_uOhm_cm": {"r²SCAN": 11.1, "PBEsol": 10.6, "LAK": 11.8}, "copper_calculated_likewise": {"boundary": "Σ5 (210)[001] symmetric tilt boundary", "specific_resistance_fOhm_m2": {"r²SCAN": 0.142, "PBEsol": 0.14, "LAK": 0.146}, "this_boundary's_over_that": {"r²SCAN": 7.8, "PBEsol": 7.6, "LAK": 8.1}}, "the_boundary": {"about": "In r²SCAN, for the clean boundary in the periodic bicrystal. A bond joins unlike atoms within 3.1 Å. An atom is disturbed if its neighbours lie, as a root mean square, over a tenth of the shortest bond from their places in either grain.", "lattice_constants_A": [2.864, 2.864, 2.864], "energy_J_m2": 1.198, "excess_volume_A3_per_A2": 0.5, "repeat's_area_A2": 24.6, "the_boundary's_plane_is": "no mirror or glide plane", "disturbed_atoms_per_nm2": 61.0, "net_bonds_missing_per_nm2": 24.4, "shortest_distances_A": {"bicrystal": {"Al–Al": 2.65, "Al–Ni": 2.34, "Ni–Ni": 2.4}, "bulk": {"Al–Al": 2.86, "Al–Ni": 2.48, "Ni–Ni": 2.86}}}, "its_electrons": {"method": "r²SCAN", "percent_reflected_at_0.15_eV_below_the_Fermi_level_at_it_and_0.15_eV_above": [55, 54, 53], "least_and_most_Bader_charge_e": {"between_the_crystals": {"Ni": [-2.03, -1.67], "Al": [1.75, 1.96]}, "in_the_lower_crystal": {"Al": 1.94, "Ni": -1.93}}}, "structure": {"repeat_in_the_plane_A": [[4.05, 0.0, 0.0], [2.025, 6.075, 0.0]], "lower_crystal": {"fills_the_heights_below_A": 4.282, "vectors_A": [[4.05, 0.0, 0.0], [-2.025, 6.075, 0.0], [0.0, -2.7, 0.9546]], "atoms_A": [["Ni", 2.025, 4.86, 4.52], ["Al", 2.025, 4.185, 6.907]]}, "atoms_between_A": [["Ni", 2.025, 4.862, 4.521], ["Al", 4.05, 3.512, 5.0], ["Ni", 2.025, 2.155, 5.465], ["Al", 4.05, 0.815, 5.961], ["Ni", 4.05, 5.544, 6.426], ["Al", 2.025, 4.186, 6.901], ["Ni", 4.05, 2.846, 7.391], ["Al", 2.025, 1.497, 7.855], ["Ni", 4.05, 0.128, 8.36], ["Al", 4.05, 4.855, 8.794], ["Ni", 2.025, 3.539, 9.306], ["Al", 4.05, 2.124, 9.775], ["Ni", 2.025, 0.761, 10.16], ["Al", 2.025, 5.583, 10.888], ["Ni", 4.05, 4.116, 11.095], ["Al", 2.025, 2.799, 11.641], ["Ni", 4.05, 1.722, 12.309], ["Ni", 2.025, 0.112, 12.478], ["Al", 4.05, 3.818, 13.584], ["Al", 2.025, 5.762, 13.631], ["Al", 2.025, 1.798, 14.172], ["Ni", 2.025, 3.98, 15.15], ["Ni", 4.05, 5.644, 15.2], ["Al", 4.05, 0.492, 16.151], ["Ni", 2.025, 1.878, 16.602], ["Al", 4.05, 3.346, 16.605], ["Ni", 2.025, 4.487, 17.53], ["Al", 4.05, 5.893, 17.875], ["Ni", 4.05, 1.265, 18.399], ["Al", 2.025, 2.555, 18.902], ["Ni", 4.05, 3.909, 19.317], ["Al", 2.025, 5.28, 19.812], ["Ni", 2.025, 0.547, 20.287], ["Al", 4.05, 1.895, 20.784], ["Ni", 2.025, 3.259, 21.258], ["Al", 4.05, 4.597, 21.716], ["Ni", 2.025, 5.935, 22.206], ["Al", 2.025, 1.217, 22.679], ["Ni", 4.05, 2.568, 23.153], ["Al", 2.025, 3.914, 23.641]], "upper_crystal": {"fills_the_heights_above_A": 23.874, "vectors_A": [[-4.05, 0.0, 0.0], [2.025, -6.075, 0.0], [0.0, 2.7, 0.9546]], "atoms_A": [["Ni", 4.05, 1.215, 18.385], ["Al", 4.05, 1.89, 20.771]]}}, "notes_on_the_results": {"doubts": ["Few or none of the search's random starts led straight to this form, so a lower one may well exist."]}, "run_times": ["r²SCAN relaxation between two leads, in our DFT code (70 atoms): 10 s on one H200.", "r²SCAN transmission in our DFT code (102 atoms): 158 s on one H200.", "PBEsol transmission in our DFT code (102 atoms): 108 s on one H200.", "LAK transmission in our DFT code (102 atoms): 169 s on one H200."]}